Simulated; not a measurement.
{"formula": "RbNiI3", "space_group": "P6_3/mmc", "property": "refractive index and optical absorption", "method": {"name": "r²SCAN+U+rVV10 by independent particles, moved to HSE06's gap, without excitons, local fields, phonons or spin–orbit coupling", "program": "dft", "known_error": "We have no test on magnets, and in our tests on 54 other crystals with direct gaps over 1.2 eV, it missed the refractive index measured below the gap by 3% on average."}, "notes": ["In a magnet one shift for all transitions is crude, and those within an ion's own shell, which colour many such crystals, are missing. Its magnetic order, with its orbitals, has less symmetry than the given structure, and so adds to any difference between polarisations. Domains, or warmth, would average that part out. If p, d or f levels of I form a band edge, spin–orbit coupling mixes them, which can brighten a weak or forbidden transition, though not one that parity forbids.", "Spin–orbit coupling, which is left out, narrows the band gap by an estimated 0.11 eV, and may move the onsets by as much.", "The onsets share the error of HSE06's gap. In our tests on 44 magnetic insulators of 3d metals, HSE06 missed the measured gap, mostly an edge of absorption, by 0.7 eV on average, and was usually too wide.", "The remaining notes are on the crystal's structure and ground state.", "In our tests on five chlorides and bromides, the gap in r²SCAN with a U was up to 1.5 eV too narrow.", "With spin–orbit coupling a gap in r²SCAN+U+rVV10 is usually too narrow, so it needn't be nearer the real one than the gap without.", "r²SCAN+U+rVV10 can choose the wrong magnetic order, or give one to a crystal that really has none."], "caution": "Some of these results are doubtful; see the notes after them.", "values": {"refractive_index_at_long_wavelengths": 2.09, "electronic_permittivity": 4.35, "refractive_index_at_589_nm": 2.22, "birefringence_at_long_wavelengths": 0.018, "birefringence_at_589_nm": 0.023, "abbe_number": null, "onset_of_direct_absorption_at_1_per_μm_eV": 2.8, "onset_above_band_gap_eV": 0.27, "onset_of_direct_absorption_at_10_per_μm_eV": 2.96, "direct_absorption_at_589_nm_per_μm": 0, "efficiency_of_an_ideal_solar_cell_0.5_μm_thick_by_direct_absorption_percent": 6.6}, "structure": {"cell": {"a": 7.868, "c": 6.669}, "sites": [["Rb", "2c", "1/3", "2/3", 0.25], ["Ni", "2a", 0, 0, 0], ["I", "6h", 0.8379, 0.6758, 0.25]], "relaxed_in": "r²SCAN+U+rVV10 (U = 2.4 eV on Ni)", "starting_structure": "a guess, made by putting other elements into another crystal's structure, and relaxing or resizing it with learned potentials"}, "ground_state": {"method": "r²SCAN+U+rVV10", "program": "dft", "energy_above_hull_meV_per_atom": 26, "magnetic_order": "antiferromagnetic"}, "notes_on_the_results": {"notes": ["Every transition is moved up by 0.78 eV, which makes the least direct gap 2.53 eV, as in HSE06. That is also its band gap.", "The transition across r²SCAN+U+rVV10's least direct gap is forbidden or nearly so: its Kane energy 2|p|²/m is under 0.01 eV. The first transition at that point whose mean Kane energy is 1 eV or more lies 2.37 eV higher.", "The polarisations' onsets lie close together: their spread, from where one reaches 1 per μm to where all do, is 0.07 eV.", "Up to 10 eV, the mean ε₂, smoothed by 0.1 eV, has peaks of 3.5 at 3.2 eV, 2.8 at 5.3 eV, 6.9 at 6.8 eV and 8.2 at 8.0 eV.", "The mean index rises by 0.1625 from 656 to 486 nm, for an Abbe number of 7.5, which doesn't count, since the crystal absorbs at or near those wavelengths.", "Sunlight (AM1.5G) offers 5.9 mA/cm² above the band gap of 2.53 eV, of which a film 500 nm thick on a mirror, with no reflection at its front, absorbs 3.2. With only the radiative loss of a perfect absorber with that gap, a film's efficiency would be 6.6%.", "The order of its spins splits polarisations that the given structure makes alike, so the spread of the onsets is unsure, and the birefringence may owe something to that order.", "The remaining notes are on the crystal's structure and ground state.", "The ground state's band edges weren't searched for again with spin–orbit coupling, so its gap with that may be too wide."]}, "run_times": {"this_property": ["HSE06 single point with band energies (20 atoms, 12 k-points, bands at 7 k-points, spin-polarised): 49 s on 32 vCPUs (AMD EPYC).", "r²SCAN+U+rVV10 single point with independent-particle optics (20 atoms, 108 k-points, 297 bands, k·p interpolation between the k-points, spin-polarised): 3.5 min on 16 vCPUs (Intel Xeon).", "r²SCAN+U+rVV10 single point with independent-particle optics (20 atoms, 108 k-points, 1 k-point for the optics, 61 empty bands, spin-polarised): 1.8 min on 16 vCPUs (AMD EPYC).", "Together these used 1.9 vCPU-hours."]}}